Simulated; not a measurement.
{"formula": "Ba8InSn2", "space_group": "Immm", "property": "relaxed structure and formation energy", "method": {"name": "r²SCAN", "program": "dft", "known_error": "On alloys and other crystals with few anions or none in our tests, it missed measured formation enthalpies by 0.05 eV per atom and volumes by 1.5% on average. Its competing phases and elements may have used any of our builds. Put on one zero, their energies agreed within 0.13 meV per atom in nine of ten, but about one magnetic run in fifty ended in another state."}, "notes": ["A learned potential took the relaxation's first steps, and DFT finished it. No distortion of lower symmetry was looked for, except any that an order of spins or orbitals brings, so the crystal may be unstable against one.", "The values with spin–orbit coupling rest on a further run, with no atom moved and the spins started along c. All the others leave it out.", "The hull is built from a list of measured and predicted phases of these elements, in the same method. Most of those were relaxed by a learned potential and then loosely by DFT, which in a few left the potential's cell as it was.", "The states at the Fermi level are averaged over about 0.1 eV.", "A label such as Ba1 counts that element's sites, in the structure's order.", "The formation energy is relative to bcc Ba, tetragonal In and grey Sn.", "Our list of phases has no other structure of this formula, so none was compared.", "r²SCAN puts grey tin, the reference for Sn, about 0.1 eV per atom too far below white tin, the metal (against the real difference in Mehl et al., arXiv:2010.07168). So a metal's formation energy can be about 0.1 eV too high for each Sn atom, as our fit to measured intermetallics also finds, with a wide scatter. That changes its energy above the hull only where elemental Sn is a competing phase."], "caution": "Some of these results are doubtful; see the notes after them.", "values": {"formation_energy_eV_per_atom": -0.45, "energy_above_hull_meV_per_atom": 97, "cohesive_energy_eV_per_atom": 2.74, "band_gap_eV": 0.0, "states_at_fermi_level_per_eV_per_atom": 0.44, "unenhanced_sommerfeld_coefficient_mJ_per_K2_per_mol_of_atoms": 1.03, "density_g_per_cm3": 4.94, "volume_Å3_per_atom": 44.37, "magnetic_order": "ferromagnetic", "kind_of_order_is_decided_in_this_method": false, "net_moment_μB_per_formula_unit": 2.52, "formation_energy_with_spin_orbit_eV_per_atom": -0.451, "band_gap_with_spin_orbit_eV": 0.0, "states_at_fermi_level_with_spin_orbit_per_eV_per_atom": 0.45, "dimensions_of_bonding": 3, "is_polar": false, "nearest_neighbours_Å": {"Ba–Ba": 3.57, "Ba–Sn": 3.66, "Ba–In": 3.81}, "neighbours": {"Ba1": "7 Ba (1 at 3.57, 2 at 3.96 and 4 at 3.99 Å), 2 Sn at 3.74 Å and 2 In at 4.24 Å", "Ba2": "2 In at 3.81 Å, 8 Ba (2 at 3.96, 4 at 3.97 and 2 at 4.07 Å) and 2 Sn at 4.08 Å [cuboctahedron]", "Ba3": "3 Sn (2 at 3.66 and 1 at 3.78 Å), 1 In at 3.85 Å and 8 Ba at 3.97 to 4.34 Å", "In": "12 Ba (4 at 3.81, 4 at 3.85 and 4 at 4.24 Å) [cuboctahedron]", "Sn": "10 Ba at 3.66 to 4.08 Å"}, "lowest_mixture_of_other_formulas": [{"formula": "Ba2Sn", "space_group": "Pnma", "share_of_atoms": 0.545, "formation_energy_eV_per_atom": -0.769, "structure_is_from": "the Materials Project"}, {"formula": "Ba28In11", "space_group": "Imm2", "share_of_atoms": 0.322, "formation_energy_eV_per_atom": -0.395, "structure_is_by_analogy": true}, {"formula": "Ba", "share_of_atoms": 0.132}], "energy_above_that_mixture_meV_per_atom": 97}, "structure": {"cell": {"a": 5.783, "b": 9.767, "c": 17.281}, "sites": [["Ba", "4g", 0, 0.3171, 0], ["Ba", "4i", 0, 0, 0.1432], ["Ba", "8l", 0, 0.222, 0.3425], ["In", "2b", 0, 0.5, 0.5], ["Sn", "4j", 0.5, 0, 0.3098]], "relaxed_in": "r²SCAN", "before_relaxation": {"source": "a calculated one from the Alexandria database", "space_group": "Immm", "cell": {"a": 5.843, "b": 9.801, "c": 17.18}, "sites": [["Ba", "4g", 0, 0.3259, 0], ["Ba", "4i", 0, 0, 0.1414], ["Ba", "8l", 0, 0.2205, 0.3445], ["In", "2b", 0, 0.5, 0.5], ["Sn", "4j", 0.5, 0, 0.3054]]}}, "notes_on_the_results": {"notes": ["The magnetic order is undecided, since the lowest states are too close to rank with confidence. DFT often gives a metal weak moments that the real one lacks, so this one's may not be real."]}, "run_times": {"relaxation_and_ground_state": ["The learned potential PET-MAD, first guess at the structure, which DFT may not use (11 atoms): 9 s on 4 vCPUs (AMD EPYC).", "r²SCAN single point, 6 runs (11 atoms): from 14 s (72 k-points, light settings) to 2.2 min (72 k-points, spin-polarised, light settings) on 4 vCPUs (Intel Xeon), summing to 4.5 min.", "r²SCAN single point, 6 runs (22 atoms, spin-polarised, light settings): from 21 s (36 k-points) to 63 s (40 k-points) on 16 vCPUs (Intel Xeon), summing to 3.1 min.", "r²SCAN relaxation, 4 runs (11 atoms): from 13 s (192 k-points, 3 steps) to 53 s (96 k-points, spin-polarised, 6 steps) on 16 vCPUs (Intel Xeon), summing to 2.2 min.", "r²SCAN single point with band energies (11 atoms, 192 k-points, bands at 108 k-points, spin-polarised): 54 s on 16 vCPUs (Intel Xeon).", "r²SCAN single point with density of states (11 atoms, 45 k-points, 360-point k-mesh for the density of states, spin-polarised): 29 s on 16 vCPUs (Intel Xeon).", "r²SCAN+SOC single point with density of states (11 atoms, 45 k-points, 360-point k-mesh for the density of states): 1.9 min on 16 vCPUs (Intel Xeon).", "Together these used 2.6 vCPU-hours."]}}